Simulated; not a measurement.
{"formula": "AgCuGeSe3", "space_group": "Cc", "property": "point defect", "of": {"defect": "Cu on Ge's site"}, "method": {"name": "HSE06 supercell at one k-point, with the atoms held where r²SCAN left them after a search in PBEsol, and corrected for its size", "program": "VASP 6.6.1, with our DFT code for the band gap and the permittivities, and pydefect 0.10.1 for the correction", "known_error": "This sort of defect wasn't checked systematically, but donors' levels deeper than 0.1 eV were 0.3 eV from measured ones on average, and anion vacancies' 0.5 eV; those tests had no host whose gap r²SCAN closes."}, "notes": ["Charges from +1 to −3 were calculated, in a supercell of 48 atoms whose images lie 10.8 Å apart. There, at one mean-value k-point, away from Γ, VASP relaxed 14 defect structures with PBEsol, and then, with r²SCAN, the best at each charge that the defect held. A relaxation stops, often at its first step in the second functional, once it is predicted to gain under 4 meV more in the first or 8 meV in the second, and that gain is counted. One that runs out of steps may have up to 50 meV left. The size correction (after Kumagai and Oba) uses a static permittivity of 12.9 to 15.9 by axis, from our DFT code's perturbation theory with r²SCAN. That functional gives this crystal a direct gap of only 0.15 eV, so the permittivity is a rough one, from a coarse k-mesh that avoids the points of high symmetry.", "Only the nearest neighbours are listed, so longer bonds may be left out.", "The remaining notes are on the crystal's structure and ground state.", "r²SCAN puts Cu's and Ag's filled d levels too high, so such a compound's gap is typically 0.6 to 1.1 eV too narrow, and can close."], "caution": "Some of these results are doubtful; see the notes after them.", "values": {"host_band_gap_eV": 0.45, "stable_charges": [0, -1], "transition_levels": [{"charges": "0/-1", "above_valence_band_eV": null, "below_conduction_band_eV": null}]}, "structure": {"cell": {"a": 7.029, "b": 12.172, "c": 7.079, "beta": 111.36}, "sites": [["Ag", "4a", 0, 0.2505, 0], ["Cu", "4a", -0.0023, 0.0849, 0.4864], ["Ge", "4a", 0.0222, 0.417, 0.5151], ["Se", "4a", 0.3703, 0.0724, 0.6349], ["Se", "4a", 0.3823, 0.4305, 0.6252], ["Se", "4a", 0.4028, 0.2474, 0.103]], "relaxed_in": "r²SCAN", "starting_structure": "a calculated one from the Materials Project"}, "ground_state": {"method": "r²SCAN", "program": "our DFT code", "energy_above_hull_meV_per_atom": 20, "magnetic_order": "none"}, "notes_on_the_results": {"notes": ["VASP then ran HSE06 on three of the defect's structures and on the perfect cell, with the atoms held. Those are the states that were stable in r²SCAN or might become so, with any other spin that lay lowest in PBEsol but that neither of the two could hold, and the hybrid hasn't tested any other charge. The valence-band top is the perfect cell's highest level, moved by r²SCAN's step from its k-point to the true top, and the gap of 0.5 eV is HSE06's by our DFT code.", "A carrier is widely spread in the hybrid. In so small a cell its exchange with itself and the size correction then make its level too deep, so that isn't settled. In our tests such acceptors came out 0.15 to 0.35 eV deeper than measured.", "As the Fermi level rises through the gap, the defect's charge goes from 0 to −1. (0/−1) isn't settled, and came out 0.36 eV above the valence-band top and 0.09 eV below the conduction-band bottom. No positive state was found to be stable in the gap.", "Counting from the valence-band top, the study from r²SCAN's energies, in the same gap, has (0/−1) not settled.", "At a charge of −1, it has 4 Se at 2.33 to 2.46 Å, where Ge had 4 Se at 2.34 to 2.51 Å. At a charge of 0, with one unpaired electron and 52% of the atoms' spin on one Se and two Cu, it has 4 Se at 2.34 to 2.45 Å, where Ge had 4 Se at 2.34 to 2.51 Å.", "At a charge of 0 a carrier has a wide orbital, which in so small a cell gains up to 0.12 eV too much by exchange with itself, so it may be bound that much less.", "Where Cu has a partly filled d or f shell, its levels are less sure, since its structures and spins come from semilocal functionals, and a hybrid too can misplace such a shell. Not every starting structure settled in the search for a distortion that traps a hole at a charge of −1, so a lower state at a charge of 0 may have been missed."]}, "run_times": {"this_property": ["Our DFT code, r²SCAN single point (12 atoms, 32 k-points): 19 s on 4 vCPUs (AMD EPYC).", "Our DFT code, HSE06 single point with band energies, 2 runs (12 atoms, 63 k-points): 5.2 min (bands at 4 k-points) and 10 min (bands at 5 k-points) on 16 vCPUs.", "Our DFT code, HSE06 single point (12 atoms, 63 k-points): 2.1 min on 16 vCPUs (AMD EPYC).", "Our DFT code, r²SCAN single point with band energies (12 atoms, 4×4×4 k-mesh, bands at 4 k-points): 10 s on 16 vCPUs (Intel Xeon).", "Our DFT code, r²SCAN DFPT permittivity and Born charges with their ground state (12 atoms, 3×3×3 k-mesh): 13 min on 4 vCPUs (AMD EPYC).", "Our DFT code, r²SCAN DFPT Γ-point phonons with their ground state (12 atoms, 3×3×3 k-mesh): 2.2 min on 4 vCPUs (AMD EPYC 9R45).", "pydefect, finite-size charge corrections, 18 runs: 2 s each on 4 vCPUs, summing to 36 s.", "Its runs, timed or not, include those on the perfect crystal, and the semilocal search for the defect's structures."]}}